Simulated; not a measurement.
{"material": "amorphous Nb₀.₇Al₀.₃O₂.₂ on 4H-SiC", "family": "amorphous insulators on GaN and silicon carbide", "design": {"channel": "4H-SiC", "host": "Nb", "guest": "Al", "share": 0.3, "nitrogen": 0}, "what": "one periodic stack of amorphous Nb₀.₇Al₀.₃O₂.₂ and 4H-SiC(0001), with two interfaces", "formula": "Al9Nb21C120H24O78Si120", "method": "Quenched from the melt with the learned potential PET-MAD, and partly relaxed in r²SCAN with the channel's inner planes held. The barriers use this stack's line-up, HSE06 edges for the channel, and dielectric-dependent PBE0 edges for the vibrating glass. The channel is two mirrored halves, whose backs are capped with hydrogen and face each other across a gap.", "check_against_measurements": {"summary": "Barriers for holes were compared with 18 photoemission values from three groups, mostly of simple oxides on GaN. A change of insulator within one group's values was 0.63 eV off, against 1.03 eV for predicting no change, but among the metal oxides alone it was hardly better than predicting no change. Barriers for electrons failed the same check (1.6 eV off, no better than no change), and oxynitrides, the interface's own dipole and the other properties are unchecked.", "properties": {"barrier for holes": {"bar": "missed, with an error in a change of 0.63 eV, where 0.5 was allowed and predicting no change gives 1.03", "least_change_taken_as_resolved": "0.65 eV"}}, "failed": {"barrier for electrons": "an error in a change of 1.63 eV, against a bar of 0.50 and 1.60 for predicting no change"}}, "known_limit": "Against 12 measured cases on GaN and SiC, ten of this method's conduction edges were within about 0.8 eV, as often high as low. MgO's was about 3 eV too low, and that of an oxide of Al and Ti 1.5 eV too high. So a change in the barrier for electrons between insulators was no better than predicting none.", "caveats": ["By our own rule, a cell is partly crystallised if its cations' strongest Bragg peak is over half a perfect crystal's. Glassy ones have 0.15 to 0.4 of it, and some lie between.", "The hybrid's gaps of these glasses can miss those of real films by about 2 eV either way. Silica's is 9.9 eV against a measured 8.9 (Afanas'ev and Stesmans, 2000), and MgO's barriers on GaN are 2.3 eV for holes and 0.1 for electrons, against a measured 1.2 and 2.8 (Supardan and colleagues, 2019)."], "quench_ps": 14.1, "partly_crystallised": false, "strongest_bragg_peak_of_the_cations": 0.298, "barriers_ev": {"electrons": -0.268, "holes": 2.93}, "r2scan_gap_at_one_k_point_ev": 1.486, "largest_force_left_ev_angstrom": 0.11, "structure_from_learned_potential": {"lattice_angstrom": [[9.228, 5.328, 0.0], [-9.228, 5.328, 0.0], [0.0, 0.0, 45.548]], "sites_fractional": [["Si", 0.001, 0.5025, 0.6005], ["Si", 0.1707, 0.8394, 0.6041], ["Si", 0.9935, 0.9953, 0.6035], ["Si", 0.166, 0.3359, 0.6022], ["Si", 0.3332, 0.6672, 0.6009], ["Si", 0.3317, 0.1673, 0.6023], ["Si", 0.4971, 0.5009, 0.6012], ["Si", 0.6647, 0.8352, 0.6016], ["Si", 0.5049, 0.0069, 0.6018], ["Si", 0.6651, 0.3318, 0.5999], ["Si", 0.8275, 0.6641, 0.6022], ["Si", 0.8366, 0.1712, 0.601], ["C", 0.1676, 0.6712, 0.5886], ["C", 0.3355, 0.0026, 0.5882], ["C", 0.1623, 0.1653, 0.5894], ["C", 0.3323, 0.4999, 0.5873], ["C", 0.4991, 0.8364, 0.5884], ["C", 0.4984, 0.3342, 0.5877], ["C", 0.6645, 0.6669, 0.5875], ["C", 0.8325, 0.002, 0.5879], ["C", 0.6696, 0.1693, 0.5869], ["C", 0.8319, 0.5012, 0.588], ["C", 0.9983, 0.8307, 0.5894], ["C", 0.002, 0.3364, 0.587], ["Si", 0.167, 0.6681, 0.5468], ["Si", 0.3336, 0.0002, 0.5468], ["Si", 0.1653, 0.1661, 0.5473], ["Si", 0.3331, 0.4996, 0.5462], ["Si", 0.4998, 0.8341, 0.5467], ["Si", 0.4993, 0.3333, 0.5464], ["Si", 0.6665, 0.6667, 0.5464], ["Si", 0.8336, 0.0005, 0.5467], ["Si", 0.667, 0.1669, 0.5459], ["Si", 0.8331, 0.5007, 0.5463], ["Si", 0.9997, 0.8327, 0.5473], ["Si", 0.0006, 0.3336, 0.5461], ["C", 0.1667, 0.5, 0.5327], ["C", 0.3333, 0.8333, 0.5327], ["C", 0.1667, 1.0, 0.5327], ["C", 0.3333, 0.3333, 0.5327], ["C", 0.5, 0.6667, 0.5327], ["C", 0.5, 0.1667, 0.5327], ["C", 0.6667, 0.5, 0.5327], ["C", 0.8333, 0.8333, 0.5327], ["C", 0.6667, 1.0, 0.5327], ["C", 0.8333, 0.3333, 0.5327], ["C", 0.0, 0.6667, 0.5327], ["C", 0.0, 0.1667, 0.5327], ["Si", 0.1667, 0.5, 0.4911], ["Si", 0.3333, 0.8333, 0.4911], ["Si", 0.1667, 1.0, 0.4911], ["Si", 0.3333, 0.3333, 0.4911], ["Si", 0.5, 0.6667, 0.4911], ["Si", 0.5, 0.1667, 0.4911], ["Si", 0.6667, 0.5, 0.4911], ["Si", 0.8333, 0.8333, 0.4911], ["Si", 0.6667, 1.0, 0.4911], ["Si", 0.8333, 0.3333, 0.4911], ["Si", 0.0, 0.6667, 0.4911], ["Si", 0.0, 0.1667, 0.4911], ["C", 0.1667, 0.6667, 0.4772], ["C", 0.3333, 0.0, 0.4772], ["C", 0.1667, 0.1667, 0.4772], ["C", 0.3333, 0.5, 0.4772], ["C", 0.5, 0.8333, 0.4772], ["C", 0.5, 0.3333, 0.4772], ["C", 0.6667, 0.6667, 0.4772], ["C", 0.8333, 0.0, 0.4772], ["C", 0.6667, 0.1667, 0.4772], ["C", 0.8333, 0.5, 0.4772], ["C", 0.0, 0.8333, 0.4772], ["C", 0.0, 0.3333, 0.4772], ["Si", 0.1667, 0.6667, 0.4358], ["Si", 0.3333, 0.0, 0.4358], ["Si", 0.1667, 0.1667, 0.4358], ["Si", 0.3333, 0.5, 0.4358], ["Si", 0.5, 0.8333, 0.4358], ["Si", 0.5, 0.3333, 0.4358], ["Si", 0.6667, 0.6667, 0.4358], ["Si", 0.8333, 0.0, 0.4358], ["Si", 0.6667, 0.1667, 0.4358], ["Si", 0.8333, 0.5, 0.4358], ["Si", 0.0, 0.8333, 0.4358], ["Si", 0.0, 0.3333, 0.4358], ["C", 1.0, 0.5, 0.4221], ["C", 0.1667, 0.8333, 0.4221], ["C", 0.0, 0.0, 0.4221], ["C", 0.1667, 0.3333, 0.4221], ["C", 0.3333, 0.6667, 0.4221], ["C", 0.3333, 0.1667, 0.4221], ["C", 0.5, 0.5, 0.4221], ["C", 0.6667, 0.8333, 0.4221], ["C", 0.5, 1.0, 0.4221], ["C", 0.6667, 0.3333, 0.4221], ["C", 0.8333, 0.6667, 0.4221], ["C", 0.8333, 0.1667, 0.4221], ["Si", 1.0, 0.5, 0.3805], ["Si", 0.1667, 0.8333, 0.3805], ["Si", 0.0, 0.0, 0.3805], ["Si", 0.1667, 0.3333, 0.3805], ["Si", 0.3333, 0.6667, 0.3805], ["Si", 0.3333, 0.1667, 0.3805], ["Si", 0.5, 0.5, 0.3805], ["Si", 0.6667, 0.8333, 0.3805], ["Si", 0.5, 1.0, 0.3805], ["Si", 0.6667, 0.3333, 0.3805], ["Si", 0.8333, 0.6667, 0.3805], ["Si", 0.8333, 0.1667, 0.3805], ["C", 0.1667, 0.6667, 0.3667], ["C", 0.3333, 0.0, 0.3667], ["C", 0.1667, 0.1667, 0.3667], ["C", 0.3333, 0.5, 0.3667], ["C", 0.5, 0.8333, 0.3667], ["C", 0.5, 0.3333, 0.3667], ["C", 0.6667, 0.6667, 0.3667], ["C", 0.8333, 0.0, 0.3667], ["C", 0.6667, 0.1667, 0.3667], ["C", 0.8333, 0.5, 0.3667], ["C", 0.0, 0.8333, 0.3667], ["C", 0.0, 0.3333, 0.3667], ["H", 0.1667, 0.6667, 0.3432], ["H", 0.3333, 0.0, 0.3432], ["H", 0.1667, 0.1667, 0.3432], ["H", 0.3333, 0.5, 0.3432], ["H", 0.5, 0.8333, 0.3432], ["H", 0.5, 0.3333, 0.3432], ["H", 0.6667, 0.6667, 0.3432], ["H", 0.8333, 0.0, 0.3432], ["H", 0.6667, 0.1667, 0.3432], ["H", 0.8333, 0.5, 0.3432], ["H", 0.0, 0.8333, 0.3432], ["H", 0.0, 0.3333, 0.3432], ["Si", 0.0044, 0.5006, 0.0], ["Si", 0.1677, 0.8357, 0.9996], ["Si", 0.0005, 0.0008, 0.9994], ["Si", 0.1715, 0.3375, 0.9991], ["Si", 0.335, 0.6741, 0.9994], ["Si", 0.3342, 0.1723, 0.9988], ["Si", 0.5029, 0.5047, 0.9984], ["Si", 0.6685, 0.8345, 0.9996], ["Si", 0.5012, 0.0017, 0.9995], ["Si", 0.6708, 0.3385, 0.9995], ["Si", 0.8364, 0.6666, 1.0], ["Si", 0.8416, 0.1707, 0.0002], ["C", 0.1677, 0.6693, 0.0137], ["C", 0.3348, 0.0043, 0.0129], ["C", 0.1673, 0.1695, 0.0132], ["C", 0.3367, 0.5051, 0.0125], ["C", 0.5023, 0.8365, 0.014], ["C", 0.5021, 0.3373, 0.0129], ["C", 0.6693, 0.6671, 0.0134], ["C", 0.8346, 0.0011, 0.0136], ["C", 0.6703, 0.1696, 0.0124], ["C", 0.8378, 0.5017, 0.0138], ["C", 0.0008, 0.8343, 0.0141], ["C", 0.006, 0.337, 0.0145], ["Si", 0.1667, 0.667, 0.0551], ["Si", 0.3334, 0.0009, 0.0547], ["Si", 0.1666, 0.1671, 0.0548], ["Si", 0.334, 0.5009, 0.0546], ["Si", 0.5003, 0.8338, 0.0551], ["Si", 0.5002, 0.3342, 0.0547], ["Si", 0.667, 0.6665, 0.0549], ["Si", 0.8335, 0.0, 0.055], ["Si", 0.6672, 0.1671, 0.0546], ["Si", 0.8343, 0.5004, 0.0552], ["Si", 1.0, 0.8334, 0.0551], ["Si", 0.0014, 0.334, 0.0554], ["C", 0.1667, 0.5, 0.069], ["C", 0.3333, 0.8333, 0.069], ["C", 0.1667, 1.0, 0.069], ["C", 0.3333, 0.3333, 0.069], ["C", 0.5, 0.6667, 0.069], ["C", 0.5, 0.1667, 0.069], ["C", 0.6667, 0.5, 0.069], ["C", 0.8333, 0.8333, 0.069], ["C", 0.6667, 1.0, 0.069], ["C", 0.8333, 0.3333, 0.069], ["C", 0.0, 0.6667, 0.069], ["C", 0.0, 0.1667, 0.069], ["Si", 0.1667, 0.5, 0.1106], ["Si", 0.3333, 0.8333, 0.1106], ["Si", 0.1667, 1.0, 0.1106], ["Si", 0.3333, 0.3333, 0.1106], ["Si", 0.5, 0.6667, 0.1106], ["Si", 0.5, 0.1667, 0.1106], ["Si", 0.6667, 0.5, 0.1106], ["Si", 0.8333, 0.8333, 0.1106], ["Si", 0.6667, 1.0, 0.1106], ["Si", 0.8333, 0.3333, 0.1106], ["Si", 0.0, 0.6667, 0.1106], ["Si", 0.0, 0.1667, 0.1106], ["C", 0.1667, 0.6667, 0.1244], ["C", 0.3333, 0.0, 0.1244], ["C", 0.1667, 0.1667, 0.1244], ["C", 0.3333, 0.5, 0.1244], ["C", 0.5, 0.8333, 0.1244], ["C", 0.5, 0.3333, 0.1244], ["C", 0.6667, 0.6667, 0.1244], ["C", 0.8333, 0.0, 0.1244], ["C", 0.6667, 0.1667, 0.1244], ["C", 0.8333, 0.5, 0.1244], ["C", 0.0, 0.8333, 0.1244], ["C", 0.0, 0.3333, 0.1244], ["Si", 0.1667, 0.6667, 0.1658], ["Si", 0.3333, 0.0, 0.1658], ["Si", 0.1667, 0.1667, 0.1658], ["Si", 0.3333, 0.5, 0.1658], ["Si", 0.5, 0.8333, 0.1658], ["Si", 0.5, 0.3333, 0.1658], ["Si", 0.6667, 0.6667, 0.1658], ["Si", 0.8333, 0.0, 0.1658], ["Si", 0.6667, 0.1667, 0.1658], ["Si", 0.8333, 0.5, 0.1658], ["Si", 0.0, 0.8333, 0.1658], ["Si", 0.0, 0.3333, 0.1658], ["C", 1.0, 0.5, 0.1795], ["C", 0.1667, 0.8333, 0.1795], ["C", 0.0, 0.0, 0.1795], ["C", 0.1667, 0.3333, 0.1795], ["C", 0.3333, 0.6667, 0.1795], ["C", 0.3333, 0.1667, 0.1795], ["C", 0.5, 0.5, 0.1795], ["C", 0.6667, 0.8333, 0.1795], ["C", 0.5, 1.0, 0.1795], ["C", 0.6667, 0.3333, 0.1795], ["C", 0.8333, 0.6667, 0.1795], ["C", 0.8333, 0.1667, 0.1795], ["Si", 1.0, 0.5, 0.2211], ["Si", 0.1667, 0.8333, 0.2211], ["Si", 0.0, 0.0, 0.2211], ["Si", 0.1667, 0.3333, 0.2211], ["Si", 0.3333, 0.6667, 0.2211], ["Si", 0.3333, 0.1667, 0.2211], ["Si", 0.5, 0.5, 0.2211], ["Si", 0.6667, 0.8333, 0.2211], ["Si", 0.5, 1.0, 0.2211], ["Si", 0.6667, 0.3333, 0.2211], ["Si", 0.8333, 0.6667, 0.2211], ["Si", 0.8333, 0.1667, 0.2211], ["C", 0.1667, 0.6667, 0.235], ["C", 0.3333, 0.0, 0.235], ["C", 0.1667, 0.1667, 0.235], ["C", 0.3333, 0.5, 0.235], ["C", 0.5, 0.8333, 0.235], ["C", 0.5, 0.3333, 0.235], ["C", 0.6667, 0.6667, 0.235], ["C", 0.8333, 0.0, 0.235], ["C", 0.6667, 0.1667, 0.235], ["C", 0.8333, 0.5, 0.235], ["C", 0.0, 0.8333, 0.235], ["C", 0.0, 0.3333, 0.235], ["H", 0.1667, 0.6667, 0.2585], ["H", 0.3333, 0.0, 0.2585], ["H", 0.1667, 0.1667, 0.2585], ["H", 0.3333, 0.5, 0.2585], ["H", 0.5, 0.8333, 0.2585], ["H", 0.5, 0.3333, 0.2585], ["H", 0.6667, 0.6667, 0.2585], ["H", 0.8333, 0.0, 0.2585], ["H", 0.6667, 0.1667, 0.2585], ["H", 0.8333, 0.5, 0.2585], ["H", 0.0, 0.8333, 0.2585], ["H", 0.0, 0.3333, 0.2585], ["O", 0.6794, 0.0688, 0.6939], ["O", 0.0071, 0.8594, 0.9113], ["Al", 0.3285, 0.4673, 0.8026], ["Nb", 0.7602, 0.618, 0.8254], ["O", 0.2404, 0.7424, 0.7923], ["Nb", 0.7163, 0.348, 0.7748], ["O", 0.329, 0.1934, 0.9634], ["O", 0.9728, 0.0818, 0.8561], ["O", 0.8207, 0.4788, 0.904], ["O", 0.0844, 0.2225, 0.9145], ["O", 0.4047, 0.0028, 0.7653], ["Nb", 0.3168, 0.5197, 0.6667], ["O", 0.1911, 0.0625, 0.7996], ["O", 0.8487, 0.1943, 0.6368], ["O", 0.1518, 0.4983, 0.6837], ["O", 0.0102, 0.4829, 0.9638], ["O", 0.968, 0.9646, 0.6387], ["O", 0.3296, 0.1637, 0.6376], ["O", 0.5102, 0.3282, 0.9174], ["Nb", 0.0233, 0.0461, 0.8939], ["O", 0.5365, 0.2332, 0.7981], ["O", 0.8308, 0.2431, 0.9164], ["O", 0.3323, 0.6942, 0.9639], ["O", 0.9962, 0.4948, 0.6361], ["O", 0.9611, 0.7739, 0.8129], ["Al", 0.8092, 0.8248, 0.6549], ["O", 0.4631, 0.6772, 0.688], ["Nb", 0.8331, 0.1157, 0.7247], ["Nb", 0.0151, 0.9669, 0.8235], ["Nb", 0.3656, 0.1802, 0.7775], ["O", 0.6032, 0.9414, 0.8028], ["O", 0.3587, 0.443, 0.9016], ["O", 0.7937, 0.6494, 0.6398], ["Al", 0.4912, 0.374, 0.7182], ["O", 0.8148, 0.337, 0.6833], ["O", 0.552, 0.0191, 0.9078], ["O", 0.2378, 0.121, 0.9039], ["Nb", 0.4018, 0.8473, 0.9332], ["Nb", 0.7983, 0.1112, 0.8251], ["O", 0.5059, 0.515, 0.9618], ["O", 0.141, 0.0312, 0.6882], ["O", 0.7971, 0.5015, 0.8472], ["Nb", 0.688, 0.4763, 0.9304], ["O", 0.6763, 0.6345, 0.9166], ["Al", 0.2591, 0.0171, 0.6619], ["Al", 0.0014, 0.8335, 0.9497], ["O", 0.1862, 0.8613, 0.6396], ["O", 0.4959, 0.4955, 0.638], ["Nb", 0.0085, 0.3382, 0.9384], ["O", 0.78, 0.24, 0.8022], ["Nb", 0.7288, 0.0793, 0.8934], ["O", 0.7785, 0.8224, 0.8305], ["O", 0.0571, 0.6762, 0.8702], ["O", 0.5963, 0.3271, 0.7441], ["Nb", 0.4333, 0.8546, 0.7764], ["Nb", 0.9688, 0.3504, 0.6644], ["Nb", 0.0868, 0.5479, 0.7961], ["O", 0.7559, 0.7893, 0.6915], ["Nb", 0.5707, 0.7717, 0.8337], ["O", 0.4179, 0.0734, 0.6849], ["Al", 0.1308, 0.8434, 0.8872], ["O", 0.3255, 0.2104, 0.7345], ["O", 0.4855, 0.748, 0.9173], ["O", 0.8272, 0.234, 0.8601], ["O", 0.5353, 0.0382, 0.6374], ["O", 0.7937, 0.2313, 0.7466], ["O", 0.8482, 0.6683, 0.9633], ["O", 0.4542, 0.6642, 0.8], ["O", 0.6832, 0.3618, 0.9642], ["O", 0.4887, 0.9914, 0.9639], ["O", 0.2849, 0.4081, 0.8379], ["Al", 0.6378, 0.4724, 0.6539], ["O", 0.9995, 0.9844, 0.964], ["O", 0.6604, 0.3343, 0.6362], ["O", 0.0207, 0.1271, 0.7395], ["O", 0.177, 0.4531, 0.7826], ["O", 0.7048, 0.5177, 0.7904], ["O", 0.1774, 0.3446, 0.9622], ["O", 0.5762, 0.5834, 0.8445], ["O", 0.877, 0.1878, 0.9653], ["O", 0.9255, 0.499, 0.7726], ["O", 0.6694, 0.8312, 0.6367], ["O", 0.583, 0.374, 0.686], ["O", 0.3346, 0.65, 0.6364], ["Nb", 0.9538, 0.4817, 0.8737], ["Nb", 0.6009, 0.7394, 0.7182], ["O", 0.5596, 0.5598, 0.7305], ["O", 0.3767, 0.3549, 0.7835], ["O", 0.3199, 0.369, 0.6948], ["O", 0.4566, 0.7769, 0.7424], ["Nb", 0.603, 0.1628, 0.6712], ["Al", 0.5744, 0.682, 0.9395], ["Al", 0.3951, 0.5102, 0.8659], ["O", 0.0695, 0.4638, 0.9024], ["O", 0.7326, 0.9281, 0.739], ["O", 0.269, 0.8458, 0.9072], ["O", 0.6605, 0.9666, 0.8545], ["Nb", 0.157, 0.1819, 0.7097], ["O", 0.4252, 0.6918, 0.8604], ["O", 0.0342, 0.4797, 0.8335], ["O", 0.8251, 0.9786, 0.9058], ["Nb", 0.3134, 0.2838, 0.9271], ["O", 0.9912, 0.2086, 0.6914], ["O", 0.1555, 0.8326, 0.9638], ["O", 0.9307, 0.0773, 0.8039], ["O", 0.1029, 0.9523, 0.8605], ["O", 0.6613, 0.8235, 0.9644], ["O", 0.168, 0.3543, 0.6383]]}, "structure_after_r2scan": {"lattice_angstrom": [[9.228, 5.328, 0.0], [-9.228, 5.328, 0.0], [0.0, 0.0, 45.548]], "sites_fractional": [["Si", 0.9994, 0.4998, 0.6006], ["Si", 0.1692, 0.8363, 0.6039], ["Si", 0.9917, 0.9918, 0.6035], ["Si", 0.1643, 0.3323, 0.6017], ["Si", 0.3318, 0.6645, 0.6011], ["Si", 0.3299, 0.1643, 0.6023], ["Si", 0.4959, 0.498, 0.6012], ["Si", 0.6635, 0.8324, 0.6019], ["Si", 0.5026, 0.0036, 0.6013], ["Si", 0.6637, 0.329, 0.5999], ["Si", 0.8261, 0.6606, 0.6019], ["Si", 0.8346, 0.168, 0.6007], ["C", 0.1663, 0.6683, 0.5888], ["C", 0.3339, 0.0003, 0.5881], ["C", 0.1611, 0.1625, 0.5895], ["C", 0.3312, 0.4976, 0.5875], ["C", 0.4978, 0.8335, 0.5886], ["C", 0.497, 0.3317, 0.5879], ["C", 0.6632, 0.6646, 0.5877], ["C", 0.8311, 0.9994, 0.5881], ["C", 0.6679, 0.1667, 0.587], ["C", 0.8308, 0.4982, 0.588], ["C", 0.9971, 0.8281, 0.5894], ["C", 0.0004, 0.3339, 0.5871], ["Si", 0.1668, 0.6676, 0.5468], ["Si", 0.3333, 0.9998, 0.5467], ["Si", 0.165, 0.1654, 0.5472], ["Si", 0.333, 0.4993, 0.5462], ["Si", 0.4996, 0.8335, 0.5466], ["Si", 0.4991, 0.3329, 0.5464], ["Si", 0.6661, 0.6663, 0.5464], ["Si", 0.8333, 1.0, 0.5466], ["Si", 0.6668, 0.1665, 0.5459], ["Si", 0.8329, 0.5001, 0.5462], ["Si", 0.9995, 0.8321, 0.5472], ["Si", 0.0003, 0.3332, 0.5461], ["C", 0.1667, 0.5, 0.5327], ["C", 0.3333, 0.8333, 0.5327], ["C", 0.1667, 1.0, 0.5327], ["C", 0.3333, 0.3333, 0.5327], ["C", 0.5, 0.6667, 0.5327], ["C", 0.5, 0.1667, 0.5327], ["C", 0.6667, 0.5, 0.5327], ["C", 0.8333, 0.8333, 0.5327], ["C", 0.6667, 1.0, 0.5327], ["C", 0.8333, 0.3333, 0.5327], ["C", 0.0, 0.6667, 0.5327], ["C", 0.0, 0.1667, 0.5327], ["Si", 0.1667, 0.5, 0.4911], ["Si", 0.3333, 0.8333, 0.4911], ["Si", 0.1667, 1.0, 0.4911], ["Si", 0.3333, 0.3333, 0.4911], ["Si", 0.5, 0.6667, 0.4911], ["Si", 0.5, 0.1667, 0.4911], ["Si", 0.6667, 0.5, 0.4911], ["Si", 0.8333, 0.8333, 0.4911], ["Si", 0.6667, 1.0, 0.4911], ["Si", 0.8333, 0.3333, 0.4911], ["Si", 0.0, 0.6667, 0.4911], ["Si", 0.0, 0.1667, 0.4911], ["C", 0.1667, 0.6667, 0.4772], ["C", 0.3333, 0.0, 0.4772], ["C", 0.1667, 0.1667, 0.4772], ["C", 0.3333, 0.5, 0.4772], ["C", 0.5, 0.8333, 0.4772], ["C", 0.5, 0.3333, 0.4772], ["C", 0.6667, 0.6667, 0.4772], ["C", 0.8333, 0.0, 0.4772], ["C", 0.6667, 0.1667, 0.4772], ["C", 0.8333, 0.5, 0.4772], ["C", 0.0, 0.8333, 0.4772], ["C", 0.0, 0.3333, 0.4772], ["Si", 0.1667, 0.6667, 0.4358], ["Si", 0.3333, 0.0, 0.4358], ["Si", 0.1667, 0.1667, 0.4358], ["Si", 0.3333, 0.5, 0.4358], ["Si", 0.5, 0.8333, 0.4358], ["Si", 0.5, 0.3333, 0.4358], ["Si", 0.6667, 0.6667, 0.4358], ["Si", 0.8333, 0.0, 0.4358], ["Si", 0.6667, 0.1667, 0.4358], ["Si", 0.8333, 0.5, 0.4358], ["Si", 0.0, 0.8333, 0.4358], ["Si", 0.0, 0.3333, 0.4358], ["C", 1.0, 0.5, 0.4221], ["C", 0.1667, 0.8333, 0.4221], ["C", 0.0, 0.0, 0.4221], ["C", 0.1667, 0.3333, 0.4221], ["C", 0.3333, 0.6667, 0.4221], ["C", 0.3333, 0.1667, 0.4221], ["C", 0.5, 0.5, 0.4221], ["C", 0.6667, 0.8333, 0.4221], ["C", 0.5, 1.0, 0.4221], ["C", 0.6667, 0.3333, 0.4221], ["C", 0.8333, 0.6667, 0.4221], ["C", 0.8333, 0.1667, 0.4221], ["Si", 1.0, 0.5, 0.3805], ["Si", 0.1667, 0.8333, 0.3805], ["Si", 0.0, 0.0, 0.3805], ["Si", 0.1667, 0.3333, 0.3805], ["Si", 0.3333, 0.6667, 0.3805], ["Si", 0.3333, 0.1667, 0.3805], ["Si", 0.5, 0.5, 0.3805], ["Si", 0.6667, 0.8333, 0.3805], ["Si", 0.5, 1.0, 0.3805], ["Si", 0.6667, 0.3333, 0.3805], ["Si", 0.8333, 0.6667, 0.3805], ["Si", 0.8333, 0.1667, 0.3805], ["C", 0.1667, 0.6667, 0.3667], ["C", 0.3333, 0.0, 0.3667], ["C", 0.1667, 0.1667, 0.3667], ["C", 0.3333, 0.5, 0.3667], ["C", 0.5, 0.8333, 0.3667], ["C", 0.5, 0.3333, 0.3667], ["C", 0.6667, 0.6667, 0.3667], ["C", 0.8333, 0.0, 0.3667], ["C", 0.6667, 0.1667, 0.3667], ["C", 0.8333, 0.5, 0.3667], ["C", 0.0, 0.8333, 0.3667], ["C", 0.0, 0.3333, 0.3667], ["H", 0.1667, 0.6667, 0.3432], ["H", 0.3333, 0.0, 0.3432], ["H", 0.1667, 0.1667, 0.3432], ["H", 0.3333, 0.5, 0.3432], ["H", 0.5, 0.8333, 0.3432], ["H", 0.5, 0.3333, 0.3432], ["H", 0.6667, 0.6667, 0.3432], ["H", 0.8333, 0.0, 0.3432], ["H", 0.6667, 0.1667, 0.3432], ["H", 0.8333, 0.5, 0.3432], ["H", 0.0, 0.8333, 0.3432], ["H", 0.0, 0.3333, 0.3432], ["Si", 0.0028, 0.4982, 0.0004], ["Si", 0.1666, 0.8334, 0.9999], ["Si", 0.9997, 0.9988, 0.9997], ["Si", 0.1702, 0.3348, 0.9998], ["Si", 0.334, 0.6717, 0.9999], ["Si", 0.3334, 0.1701, 0.9995], ["Si", 0.5029, 0.5033, 0.9992], ["Si", 0.6676, 0.8328, 1.0], ["Si", 0.4999, 0.9996, 0.9997], ["Si", 0.669, 0.3365, 0.0002], ["Si", 0.835, 0.6648, 0.0005], ["Si", 0.8386, 0.1679, 0.0002], ["C", 0.1666, 0.6671, 0.0137], ["C", 0.3339, 0.0022, 0.0129], ["C", 0.1664, 0.1673, 0.0134], ["C", 0.3358, 0.5032, 0.0126], ["C", 0.5015, 0.8349, 0.0141], ["C", 0.501, 0.3354, 0.0132], ["C", 0.6689, 0.6662, 0.0138], ["C", 0.834, 1.0, 0.0135], ["C", 0.6687, 0.1677, 0.0124], ["C", 0.8368, 0.5001, 0.0139], ["C", 0.0001, 0.8327, 0.0142], ["C", 0.004, 0.3341, 0.0144], ["Si", 0.1663, 0.6666, 0.0552], ["Si", 0.3332, 0.0004, 0.0548], ["Si", 0.1663, 0.1666, 0.055], ["Si", 0.3338, 0.5006, 0.0548], ["Si", 0.5001, 0.8335, 0.0552], ["Si", 0.5, 0.3338, 0.0549], ["Si", 0.667, 0.6663, 0.0551], ["Si", 0.8334, 0.9998, 0.055], ["Si", 0.6669, 0.1665, 0.0547], ["Si", 0.8342, 0.5002, 0.0553], ["Si", 0.9998, 0.833, 0.0553], ["Si", 0.0009, 0.3334, 0.0555], ["C", 0.1667, 0.5, 0.069], ["C", 0.3333, 0.8333, 0.069], ["C", 0.1667, 1.0, 0.069], ["C", 0.3333, 0.3333, 0.069], ["C", 0.5, 0.6667, 0.069], ["C", 0.5, 0.1667, 0.069], ["C", 0.6667, 0.5, 0.069], ["C", 0.8333, 0.8333, 0.069], ["C", 0.6667, 1.0, 0.069], ["C", 0.8333, 0.3333, 0.069], ["C", 0.0, 0.6667, 0.069], ["C", 0.0, 0.1667, 0.069], ["Si", 0.1667, 0.5, 0.1106], ["Si", 0.3333, 0.8333, 0.1106], ["Si", 0.1667, 1.0, 0.1106], ["Si", 0.3333, 0.3333, 0.1106], ["Si", 0.5, 0.6667, 0.1106], ["Si", 0.5, 0.1667, 0.1106], ["Si", 0.6667, 0.5, 0.1106], ["Si", 0.8333, 0.8333, 0.1106], ["Si", 0.6667, 1.0, 0.1106], ["Si", 0.8333, 0.3333, 0.1106], ["Si", 0.0, 0.6667, 0.1106], ["Si", 0.0, 0.1667, 0.1106], ["C", 0.1667, 0.6667, 0.1244], ["C", 0.3333, 0.0, 0.1244], ["C", 0.1667, 0.1667, 0.1244], ["C", 0.3333, 0.5, 0.1244], ["C", 0.5, 0.8333, 0.1244], ["C", 0.5, 0.3333, 0.1244], ["C", 0.6667, 0.6667, 0.1244], ["C", 0.8333, 0.0, 0.1244], ["C", 0.6667, 0.1667, 0.1244], ["C", 0.8333, 0.5, 0.1244], ["C", 0.0, 0.8333, 0.1244], ["C", 0.0, 0.3333, 0.1244], ["Si", 0.1667, 0.6667, 0.1658], ["Si", 0.3333, 0.0, 0.1658], ["Si", 0.1667, 0.1667, 0.1658], ["Si", 0.3333, 0.5, 0.1658], ["Si", 0.5, 0.8333, 0.1658], ["Si", 0.5, 0.3333, 0.1658], ["Si", 0.6667, 0.6667, 0.1658], ["Si", 0.8333, 0.0, 0.1658], ["Si", 0.6667, 0.1667, 0.1658], ["Si", 0.8333, 0.5, 0.1658], ["Si", 0.0, 0.8333, 0.1658], ["Si", 0.0, 0.3333, 0.1658], ["C", 1.0, 0.5, 0.1795], ["C", 0.1667, 0.8333, 0.1795], ["C", 0.0, 0.0, 0.1795], ["C", 0.1667, 0.3333, 0.1795], ["C", 0.3333, 0.6667, 0.1795], ["C", 0.3333, 0.1667, 0.1795], ["C", 0.5, 0.5, 0.1795], ["C", 0.6667, 0.8333, 0.1795], ["C", 0.5, 1.0, 0.1795], ["C", 0.6667, 0.3333, 0.1795], ["C", 0.8333, 0.6667, 0.1795], ["C", 0.8333, 0.1667, 0.1795], ["Si", 1.0, 0.5, 0.2211], ["Si", 0.1667, 0.8333, 0.2211], ["Si", 0.0, 0.0, 0.2211], ["Si", 0.1667, 0.3333, 0.2211], ["Si", 0.3333, 0.6667, 0.2211], ["Si", 0.3333, 0.1667, 0.2211], ["Si", 0.5, 0.5, 0.2211], ["Si", 0.6667, 0.8333, 0.2211], ["Si", 0.5, 1.0, 0.2211], ["Si", 0.6667, 0.3333, 0.2211], ["Si", 0.8333, 0.6667, 0.2211], ["Si", 0.8333, 0.1667, 0.2211], ["C", 0.1667, 0.6667, 0.235], ["C", 0.3333, 0.0, 0.235], ["C", 0.1667, 0.1667, 0.235], ["C", 0.3333, 0.5, 0.235], ["C", 0.5, 0.8333, 0.235], ["C", 0.5, 0.3333, 0.235], ["C", 0.6667, 0.6667, 0.235], ["C", 0.8333, 0.0, 0.235], ["C", 0.6667, 0.1667, 0.235], ["C", 0.8333, 0.5, 0.235], ["C", 0.0, 0.8333, 0.235], ["C", 0.0, 0.3333, 0.235], ["H", 0.1667, 0.6667, 0.2585], ["H", 0.3333, 0.0, 0.2585], ["H", 0.1667, 0.1667, 0.2585], ["H", 0.3333, 0.5, 0.2585], ["H", 0.5, 0.8333, 0.2585], ["H", 0.5, 0.3333, 0.2585], ["H", 0.6667, 0.6667, 0.2585], ["H", 0.8333, 0.0, 0.2585], ["H", 0.6667, 0.1667, 0.2585], ["H", 0.8333, 0.5, 0.2585], ["H", 0.0, 0.8333, 0.2585], ["H", 0.0, 0.3333, 0.2585], ["O", 0.675, 0.0601, 0.6927], ["O", 0.006, 0.8513, 0.9116], ["Al", 0.3234, 0.4419, 0.8054], ["Nb", 0.7506, 0.5868, 0.8269], ["O", 0.2373, 0.713, 0.794], ["Nb", 0.7108, 0.3223, 0.7751], ["O", 0.3264, 0.1881, 0.9638], ["O", 0.9733, 0.0638, 0.8548], ["O", 0.8166, 0.4713, 0.9059], ["O", 0.0806, 0.21, 0.915], ["O", 0.3998, 0.9745, 0.7664], ["Nb", 0.3125, 0.5094, 0.6657], ["O", 0.1888, 0.0334, 0.7989], ["O", 0.8454, 0.1891, 0.6367], ["O", 0.1499, 0.4879, 0.684], ["O", 0.0076, 0.4769, 0.964], ["O", 0.9653, 0.959, 0.6388], ["O", 0.3272, 0.1595, 0.6378], ["O", 0.5069, 0.3239, 0.9179], ["Nb", 0.0253, 0.036, 0.8934], ["O", 0.536, 0.2043, 0.7984], ["O", 0.8375, 0.2452, 0.9129], ["O", 0.3311, 0.6897, 0.9642], ["O", 0.9941, 0.4909, 0.6364], ["O", 0.9539, 0.7441, 0.8141], ["Al", 0.8074, 0.8164, 0.6546], ["O", 0.4616, 0.6609, 0.6882], ["Nb", 0.8256, 0.1019, 0.7233], ["Nb", 0.0141, 0.939, 0.823], ["Nb", 0.3658, 0.1588, 0.7771], ["O", 0.599, 0.915, 0.8037], ["O", 0.3539, 0.4376, 0.9043], ["O", 0.791, 0.642, 0.6397], ["Al", 0.4837, 0.3554, 0.7187], ["O", 0.8136, 0.3299, 0.6838], ["O", 0.5536, 0.0148, 0.9077], ["O", 0.2365, 0.1136, 0.903], ["Nb", 0.399, 0.8417, 0.934], ["Nb", 0.8002, 0.0875, 0.8248], ["O", 0.5094, 0.514, 0.9625], ["O", 0.1381, 0.0211, 0.6883], ["O", 0.7852, 0.4692, 0.8484], ["Nb", 0.6827, 0.4723, 0.9316], ["O", 0.6723, 0.6303, 0.9169], ["Al", 0.2569, 0.0113, 0.6615], ["Al", 0.999, 0.8294, 0.9503], ["O", 0.1851, 0.856, 0.6394], ["O", 0.4922, 0.4893, 0.6384], ["Nb", 0.008, 0.332, 0.9395], ["O", 0.7847, 0.2172, 0.8017], ["Nb", 0.7282, 0.068, 0.8931], ["O", 0.7733, 0.7931, 0.8326], ["O", 0.0386, 0.649, 0.8724], ["O", 0.5783, 0.2989, 0.7457], ["Nb", 0.428, 0.8266, 0.7774], ["Nb", 0.9658, 0.3443, 0.6639], ["Nb", 0.0799, 0.52, 0.7982], ["O", 0.754, 0.7722, 0.6913], ["Nb", 0.5706, 0.7508, 0.8347], ["O", 0.4152, 0.0671, 0.6849], ["Al", 0.121, 0.8202, 0.8875], ["O", 0.3166, 0.1987, 0.7354], ["O", 0.4867, 0.7472, 0.9178], ["O", 0.8267, 0.2141, 0.8591], ["O", 0.5299, 0.0318, 0.6371], ["O", 0.7827, 0.2137, 0.746], ["O", 0.8454, 0.6651, 0.9636], ["O", 0.4506, 0.6375, 0.8019], ["O", 0.6793, 0.3581, 0.9648], ["O", 0.4877, 0.9877, 0.9639], ["O", 0.2786, 0.3873, 0.841], ["Al", 0.6344, 0.4661, 0.6543], ["O", 0.9995, 0.9817, 0.9642], ["O", 0.6579, 0.3296, 0.6364], ["O", 0.0133, 0.1173, 0.7388], ["O", 0.1697, 0.4226, 0.7857], ["O", 0.6969, 0.4898, 0.7914], ["O", 0.1734, 0.3386, 0.9626], ["O", 0.5702, 0.5569, 0.8466], ["O", 0.8675, 0.1826, 0.9645], ["O", 0.9182, 0.4736, 0.7746], ["O", 0.6682, 0.8262, 0.6371], ["O", 0.5808, 0.3647, 0.6865], ["O", 0.3322, 0.6451, 0.6368], ["Nb", 0.9431, 0.4533, 0.8771], ["Nb", 0.5991, 0.7204, 0.718], ["O", 0.5568, 0.5415, 0.731], ["O", 0.374, 0.3263, 0.7879], ["O", 0.3137, 0.3559, 0.6946], ["O", 0.4546, 0.7489, 0.7439], ["Nb", 0.599, 0.1563, 0.6703], ["Al", 0.5737, 0.6797, 0.9402], ["Al", 0.3935, 0.4928, 0.868], ["O", 0.0779, 0.4618, 0.9045], ["O", 0.7274, 0.9146, 0.7374], ["O", 0.2652, 0.8341, 0.9071], ["O", 0.6631, 0.9493, 0.8548], ["Nb", 0.1504, 0.172, 0.709], ["O", 0.4283, 0.6747, 0.8618], ["O", 0.0324, 0.4638, 0.8361], ["O", 0.8284, 0.9735, 0.9062], ["Nb", 0.3076, 0.2731, 0.9278], ["O", 0.9862, 0.1975, 0.6906], ["O", 0.1534, 0.8289, 0.964], ["O", 0.9227, 0.0401, 0.803], ["O", 0.1017, 0.9314, 0.8603], ["O", 0.6609, 0.8214, 0.9648], ["O", 0.1655, 0.3479, 0.6382]]}, "definitions": "The barrier for holes is the channel's valence edge less the insulator's, and that for electrons is the insulator's conduction edge less the channel's. By our own rule, the glass's valence edge passes over one filled level for every 20 anions, which in oxides usually puts it 0.2 to 0.7 eV under the highest, and with nitrogen can put it further. Its conduction edge passes over up to as many empty levels that are spread over fewer than ten atoms.", "run_times": ["r²SCAN and HSE06 on the channel's crystal (8 atoms): 8 s on 16 vCPUs (Intel Xeon).", "melt, quench and vibrations of the glass with PET-MAD, 6 runs (96 atoms): 1,932 to 2,363 s each on 4 vCPUs (AMD EPYC).", "r²SCAN relaxation of the glass in the DFT code, 6 runs (96 atoms): 235 to 810 s each on 16 vCPUs (AMD EPYC, Intel Xeon).", "levels of the glass in the DFT code, once with HSE06 and twice with dielectric-dependent PBE0, 6 runs (96 atoms): 204 to 432 s each on 16 vCPUs (AMD EPYC, Intel Xeon).", "melt and quench of the insulator on the channel with PET-MAD, 10 runs (276 atoms): 1,043 to 2,283 s each on 16 vCPUs (AMD EPYC).", "r²SCAN relaxation of the stack in the DFT code, 10 runs (372 atoms): 255 to 457 s each on 16 vCPUs (AMD EPYC, Intel Xeon)."]}